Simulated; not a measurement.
{"formula": "KAgThS3", "space_group": "Cmcm", "property": "relaxed structure and formation energy", "method": {"name": "r²SCAN+rVV10", "program": "our DFT code"}, "notes": ["A learned potential took the relaxation's first steps, and DFT finished it. No distortion of lower symmetry was looked for, except any that an order of spins or orbitals brings, so the crystal may be unstable against one.", "The values with spin–orbit coupling rest on a further run, with no atom moved. All the others leave it out. In our tests on ThN and ThTe, the coupling raised the formation energy by 0.01 eV per atom in our DFT code, but by 0.06 and 0.03 in VASP.", "The hull is built from a list of measured and predicted phases of these elements, in the same method. Most of those were relaxed by a learned potential and then loosely by DFT, which in a few left the potential's cell as it was.", "In our tests the cohesive energies of 22 transition metals missed by 0.4 eV per atom on average, and a compound carries its elements' errors in proportion.", "In our tests the cohesive energies of Th to Cm missed by up to 1 eV per atom.", "A label such as S1 counts that element's sites, in the structure's order.", "The formation energy is relative to bcc K, fcc Ag, fcc Th and orthorhombic S₈.", "Our list of phases has no other structure of this formula, so none was compared.", "Thorium has no stable isotope, so this crystal is radioactive.", "r²SCAN+rVV10 puts Cu's and Ag's filled d levels too high, so such a compound's gap is typically 0.6 to 1.1 eV too narrow, and can close."], "structure": {"cell": {"a": 4.183, "b": 13.744, "c": 10.691}, "sites": [["K", "4c", 0, 0.2579, 0.25], ["Ag", "4c", 0, 0.5414, 0.25], ["Th", "4a", 0, 0, 0], ["S", "4c", 0, 0.9321, 0.25], ["S", "8f", 0, 0.3689, 0.5476]], "relaxed_in": "r²SCAN+rVV10", "before_relaxation": {"source": "a calculated one from the Open Quantum Materials Database", "space_group": "Cmcm", "cell": {"a": 4.203, "b": 14.116, "c": 10.751}, "sites": [["K", "4c", 0, 0.2577, 0.25], ["Ag", "4c", 0, 0.5402, 0.25], ["Th", "4a", 0, 0, 0], ["S", "4c", 0, 0.9329, 0.25], ["S", "8f", 0, 0.3723, 0.5468]]}}, "values": {"formation_energy_eV_per_atom": -1.619, "energy_above_hull_meV_per_atom": 0, "cohesive_energy_eV_per_atom": 4.9, "band_gap_eV": 2.82, "gap_is_direct": false, "least_direct_gap_eV": 2.86, "density_g_per_cm3": 5.14, "volume_Å3_per_atom": 25.61, "magnetic_order": "none", "formation_energy_with_spin_orbit_eV_per_atom": -1.617, "band_gap_with_spin_orbit_eV": 2.81, "least_direct_gap_with_spin_orbit_eV": 2.85, "dimensions_of_bonding": 3, "is_polar": false, "nearest_neighbours_Å": {"Ag–S": 2.49, "Th–S": 2.81, "K–S": 3.18}, "neighbours": {"K": "8 S (2 at 3.18, 4 at 3.48 and 2 at 3.53 Å)", "Ag": "4 S (2 at 2.49 and 2 at 2.57 Å) and 4 Th at 3.44 Å [AgS₄ tetrahedron, angles 107 to 121°]", "Th": "6 S (4 at 2.81 and 2 at 2.83 Å) and 4 Ag at 3.44 Å [ThS₆ octahedron, angles 84 to 96°]", "S1": "2 Ag at 2.57 Å, 2 Th at 2.83 Å and 2 K at 3.18 Å", "S2": "1 Ag at 2.49 Å, 2 Th at 2.81 Å and 3 K (2 at 3.48 and 1 at 3.53 Å)"}, "shortest_distances_of_other_pairs_Å": {"K–Ag": 3.64}, "lowest_mixture_of_other_formulas": [{"formula": "K2ThS3", "space_group": "C2/m", "share_of_atoms": 0.4, "formation_energy_eV_per_atom": -1.986, "structure_is_from": "Alexandria"}, {"formula": "ThS2", "space_group": "Pnma", "share_of_atoms": 0.3, "formation_energy_eV_per_atom": -2.329, "structure_is_from": "the Materials Project"}, {"formula": "KAg5S3", "space_group": "P-62c", "share_of_atoms": 0.3, "formation_energy_eV_per_atom": -0.383, "structure_is_from": "the Materials Project"}], "energy_above_that_mixture_meV_per_atom": -11}, "notes_on_the_results": {"notes": ["Through its 4 S, Ag shares edges with 4 Th, and corners with 2 Ag (Ag–S–Ag 109°). Through its 6 S, Th shares edges with 4 Ag and 2 Th, and corners with 2 Th (Th–S–Th 142°). That count leaves out K.", "The relaxed crystal is itself among the listed phases, one built by analogy with a form of KAgNpS₃.", "No moments survive from a start with parallel spins.", "The band gap is indirect, from Γ to the zone-boundary point k = (0, 1, 0). The least direct gap lies at the zone-boundary point k = (0, 1, 0). Here k is in the reciprocal axes of the conventional cell."], "on_the_method": {"known_error": "On compounds with a large volume per atom in our tests, it missed measured formation enthalpies by 0.06 eV per atom and volumes by 1.7% on average. Its competing phases and elements may have used any of our builds. Put on one zero, their energies agreed within 0.13 meV per atom in nine of ten, but about one magnetic run in fifty ended in another state."}}, "run_times": {"relaxation_and_ground_state": ["The learned potential PET-MAD, first guess at the structure, which DFT may not use (12 atoms): 14 s on 4 vCPUs (AMD EPYC).", "Our DFT code, r²SCAN+rVV10 single point, 3 runs (12 atoms): from 6 s (24 k-points) to 18 s (144 k-points) on 4 vCPUs (AMD EPYC), summing to 35 s.", "Our DFT code, r²SCAN+rVV10 relaxation (12 atoms, 48 k-points, 6 steps): 11 s on 16 vCPUs (AMD EPYC).", "Our DFT code, r²SCAN+rVV10 single point with band energies (12 atoms, 48 k-points, bands at 52 k-points): 9 s on 16 vCPUs (AMD EPYC).", "Our DFT code, r²SCAN+rVV10 single point with band energies (12 atoms, 48 k-points, bands at 8 k-points): 7 s on 4 vCPUs (AMD EPYC).", "Our DFT code, r²SCAN+rVV10+SOC single point with band energies (12 atoms, 24 k-points, bands at 9 k-points): 13 s on 16 vCPUs (AMD EPYC).", "Together these used 13 vCPU-minutes."]}}